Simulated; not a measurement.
{"formula": "TiMn2", "space_group": "P6_3/mmc", "property": "phonon-limited electrical resistivity", "method": {"name": "An attempt at harmonic phonons and their coupling to the electrons by linear response in r²SCAN, without spin–orbit coupling, and then at the Boltzmann equation, whose result our own script scales to the converged plasma energy", "program": "dft", "known_error": "In our tests it gave 0.35 to 1.6 times the measured resistivities of 37 compounds, and typically 0.85 times."}, "notes": ["Spin fluctuations are left out, and if they are strong here they would add to the resistivity.", "The remaining notes are on the crystal's structure and ground state.", "r²SCAN can give a metal moments that are too large, or that the real one lacks, and can choose the wrong order."], "caution": "Some of these results are doubtful; see the notes after them.", "values": {"resistivity_300K_microohm_cm": null}, "structure": {"cell": {"a": 4.985, "c": 7.91}, "sites": [["Ti", "4f", "1/3", "2/3", 0.0695], ["Mn", "2a", 0, 0, 0], ["Mn", "6h", 0.8277, 0.6554, 0.25]], "relaxed_in": "r²SCAN", "starting_structure": "a calculated one from the Materials Project"}, "ground_state": {"method": "r²SCAN", "program": "dft", "energy_above_hull_meV_per_atom": 0, "magnetic_order": "antiferromagnetic"}, "notes_on_the_results": {"notes": ["No value is given. The ground state has moments, which a run in PBEsol didn't keep, and this calculation is of the crystal without them.", "The run's numbers follow all the same. They may be far off.", "The DFT code relaxed the crystal again in r²SCAN, where its volume is 12.8% smaller and its cell's proportions change by 4%. Linear response gave its harmonic phonons and their coupling to the electrons, on a mesh that stands for a supercell 14 Å wide. The electrons' smearing of 0.4 eV, with which the phonons were calculated, can hide a weak charge-density wave. For the sums over the Fermi surface, the phonons and their coupling were interpolated onto a much denser mesh.", "By the Boltzmann equation, phonons give a perfect crystal 113 μΩ cm at 300 K, as the inverse of its mean conductivity. It is 125 in the plane of a and b, and 94.3 along c.", "Carriers, in r²SCAN: a plasma energy of 3.55 eV, 1.12 states per eV per atom at the Fermi level, and a root mean square speed of 0.23 × 10⁶ m/s. The plasma energy is a root mean square over directions. It is 3.36 in the plane of a and b, and 3.90 along c.", "Scattering: λ = 1.21, and λ_tr = 1.24 with each collision counted by how much it turns the current. Half of λ_tr comes from phonons under 19.8 meV. The lifetime, by Drude's formula, is 3.44 fs.", "In μΩ cm, the resistivity is 1207 λ_tr over the square of the plasma energy in eV, times 0.94 for how fully 300 K excites the phonons, and times 1.01 for the rest: the current favours the states that scatter least, and the bands change within kT of the Fermi level. With only the temperature and the phonons' excitation changed, as in Ziman's formula, it rises by 0.370% per K at 300 K, and falls to 15.7 μΩ cm at 77 K, where that formula errs high. Half of the resistivity at 77 K comes from phonons under 16.0 meV.", "The mean free path, weighted by the current, is 0.926 nm. That is so short that a real crystal's resistivity would begin to saturate, below this value. A square wire 8 nm wide along c, the best of three directions at right angles, would have 102 μΩ cm, if its walls scatter every electron diffusely. Wires in other directions may differ: in our two tests on cubic metals, they gave up to 7% more in NiAl, and about twice as much in ReO₃.", "By Drude's formula, the resistivity is scaled from the plasma energy on the Fermi surface's mesh to the converged one. The mean free path isn't scaled, and its change with the mesh isn't given. With an eighth of the points on the mesh for the Fermi surface, the resistivity comes out 3% lower, and changes by up to 5% along single directions, and the wire's differs by 1%. That is usually mostly the coarser mesh's own error, and no error bar. The full mesh's density of states is within 3% of the converged one. The phonons' own mesh wasn't refined. At q = (0.5, 0, 0) and q = (0.5, 0, 0.5) in the reciprocal axes of the cell that is given, where a distortion would double the primitive cell, the phonons are merely interpolated, so an instability there could be missed.", "The remaining notes are on the crystal's structure and ground state.", "In its magnetic order, a distortion strains the crystal by up to 1.7% and shifts atoms by up to 0.09 Å, which is averaged out in the structure that is given."]}, "run_times": {"this_property": ["r²SCAN single point, 2 runs (12 atoms): 7 s (75 k-points) and 16 s (847 k-points) on 4 vCPUs (AMD EPYC).", "r²SCAN relaxation (12 atoms, 320 k-points, 6 steps): 10 s on 16 vCPUs (AMD EPYC).", "r²SCAN DFPT electron–phonon coupling with its ground state, Boltzmann resistivity and Eliashberg equations (12 atoms, 144 k-points, 18-point q-mesh, 3,888-point fine k- and q-mesh): 2.0 h on 60 vCPUs (AMD EPYC).", "Together these used 123 vCPU-hours."]}}